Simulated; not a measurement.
{"formula": "TaGe2", "space_group": "P6_222", "property": "dilute substitutional solute", "of": {"solute": "Ag"}, "method": {"name": "r²SCAN supercell, relaxed in a fixed cell and corrected for its strain", "program": "dft", "known_error": "In pure non-magnetic metals, plain r²SCAN missed 22 measured heats of solution by 0.13 eV on average and up to 0.5, 32 changes of volume by 0.6 Å³ and up to 3.8, with transition metals' the worst, and 18 bindings with a vacancy by 0.07 eV and up to 0.2, and all three heats at saturation were 0.3 to 0.7 eV too high; no compound was checked."}, "notes": ["One atom of Ag took the place of one of Ge or Ta in a supercell of 72 atoms that repeats every 9.9 Å, and the atoms were relaxed in the fixed cell. Each of two unlike sites was calculated.", "The values leave out spin–orbit coupling."], "values": {"replaces": "Ge", "heat_of_solution_from_its_element_eV": 0.9, "chemical_potential_of_the_replaced_atom_for_that_heat_from_its_element_eV": 0.0, "heat_of_solution_at_saturation_eV": 0.9, "change_of_volume_Å3_per_solute_atom": 3.6}, "structure": {"cell": {"a": 4.97, "c": 6.744}, "sites": [["Ta", "3c", 0.5, 0, 0], ["Ge", "6i", 0.1636, 0.3272, 0]], "relaxed_in": "r²SCAN", "starting_structure": "a measured one from the Crystallography Open Database"}, "ground_state": {"method": "r²SCAN", "program": "dft", "energy_above_hull_meV_per_atom": 26, "magnetic_order": "none"}, "notes_on_the_results": {"notes": ["Its heat of solution on Ge is 0.90 eV, counted from fcc Ag (space group Fm-3m). By these energies the host lies above a mixture of other phases, and so can't grow in equilibrium. The conditions that those would set stand in for its growth, with a chemical potential, counted from the element at 0 K, of 0.00 eV for Ge. The heat would be 2.49 eV on Ta. None of the compounds of Ag that were calculated would form first in that growth, so the heat at saturation is the same. The higher the heat at saturation, the less dissolves. The host lies 26 meV per atom above its competing phases of other formulas, and is taken as level with them for the chemical potentials, which is a convention: setting them by the host and some of those phases could move a heat by many times that much.", "With the Ag on Ge, relaxing moves the nearest atoms: 5 Ge by 0.07 Å inwards on average; 5 Ta by 0.10 Å outwards on average. The Ag ends 0.05 Å off the site, and as nearest neighbours has 5 Ge at 2.62 to 2.82 Å and 5 Ta at 2.80 to 2.96 Å. By the cell's stress and the host's bulk modulus, each atom of Ag would swell the crystal by 3.6 Å³, or 23% of a mean atom's volume. The Ag has next to no moment.", "On Ta the Ag would change the volume by +5.9 Å³, and has 10 Ge at 2.71 to 2.96 Å.", "No site between the atoms was calculated. Each cell was relaxed again after the Ag had been pushed 0.3 Å off its place, so that no symmetry could hold it. That gained no more than 0.02 eV. A lower form may still have been missed. Zero-point motion and the entropy of vibrations are left out."]}, "run_times": {"this_property": ["Choice of a supercell: 2 s on 16 vCPUs (AMD EPYC).", "r²SCAN single point (9 atoms, 1,440 k-points): 32 s on 4 vCPUs (AMD EPYC).", "r²SCAN single point, 2 runs (9 atoms, 1,440 k-points): 25 s each on 4 vCPUs (AMD EPYC).", "r²SCAN single point, 4 runs (72 atoms): from 76 s (18 k-points, spin-polarised) to 4.7 min (180 k-points) on 16 vCPUs (AMD EPYC), summing to 11 min.", "r²SCAN relaxation in a fixed cell, 6 runs (72 atoms, 18 k-points): from 58 s (4 steps) to 2.0 min (5 steps) on 16 vCPUs (AMD EPYC), summing to 8.3 min.", "Together these used 5.3 vCPU-hours.", "Its runs, timed or not, include those on the perfect crystal, but not any shared ones behind its elements' energies and its competing phases."]}}